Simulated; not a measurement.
{"material": "amorphous As₃₅Ge₃₄S₃₁", "family": "infrared chalcogenide glasses", "design": {"base": "S", "second": "Ge", "second_percent": 34, "third": "As", "third_percent": 35, "fourth": null, "fourth_percent": 0}, "nominal_atomic_percent": {"As": 35.0, "Ge": 34.0, "S": 31.0}, "method": "One cell of this glass, which learned potentials quenched from the melt and DFT then relaxed. One cell's values scatter about the glass's. The melts were cooled under a load, which was chosen to bring six trial glasses near their measured densities. So fast a quench leaves more disorder than a real glass has, and the composition may really crystallise or unmix. VASP then calculated the cells in r²SCAN+rVV10 at one k-point, without spin. A cell counts as relaxed if no force is over 0.15 eV/Å. A learned potential proposes how the ions follow a strain or a field, and directions in which it slides are pinned. That can leave one cell's modulus a fifth too high. The moduli are Voigt's averages, an upper bound. Neighbours are counted within 0.4 Å of the sum of their covalent radii but not across four-membered rings, and their means are over the atoms. The mean bond length averages each kind of bond's median. The formation energy is from the elements' crystals and molecules, whose runs had their own cutoff and k-meshes, with no correction. The electrons' responses are plain r²SCAN's. The spectrum is of independent electrons on a finer mesh, with the empty bands raised by HSE06's shift. Tauc's line is fitted where α is 100,000 to 400,000 per cm. The index is at 1550 nm, from that spectrum alone. The index leaves out the defects' absorption, below the Tauc gap or under 0.25 eV in r²SCAN. A nearly gapless cell's index can be a fifth from the others'.", "check_against_measurements": {"summary": "Against measurements on chalcogenide films and glasses, this method's mean error, and its root-mean-square error in a change, were: density 3% low and 4% (32 cases, and 1 with no value); Young's modulus 14% low and 20% (32 cases); index 7% high and 11% (18 cases); dielectric constant κ 4% high and 24% (8 cases, and 2 with no value); Tauc gap 22% low and 29% (27 cases). Over amorphous materials of all sorts, they were 1% high and 2% for 50 bond lengths, and 1% high and 13% for 53 coordination numbers. Between like materials the Tauc gap did no better than predicting no change. There were too few cases to judge dielectric constant κ. No formation energy or thermal conductivity was compared.", "properties": {"density": {"bar": "met", "least_change_taken_as_resolved": "10%"}, "Young's modulus": {"bar": "missed, with an error in a change of 20%, against a bar of 13% and 44% for predicting no change", "least_change_taken_as_resolved": "22%"}, "refractive index": {"bar": "missed, with an error in a change of 11%, against a bar of 3.5% and 22% for predicting no change", "least_change_taken_as_resolved": "13%"}, "mean bond length": {"bar": "missed, with an error in a change of 2.7% among films, against a bar of 2% and 22% for predicting no change", "least_change_taken_as_resolved": "4%"}, "mean coordination number": {"bar": "missed, with an error in a change of 13% (15% among films), against a bar of 10% and 69% for predicting no change", "least_change_taken_as_resolved": "17%"}}, "failed": {"Tauc gap, between like materials": "an error in a change of 29%, against a bar of 9% and 24% for predicting no change"}}, "atoms_in_the_cell": {"As": 34, "Ge": 33, "S": 30}, "density_g_per_cm3": 4.12, "youngs_modulus_gpa": 35.831, "mean_coordination": 3.031, "mean_bond_length_angstrom": 2.396, "formation_energy_ev_per_atom": -0.064, "bulk_modulus_gpa": 26.42, "shear_modulus_gpa": 14.063, "failures": [], "structure_from_the_learned_potential": {"cubic_cell_side_angstrom": 13.267, "positions_angstrom": {"As": [[3.545, 1.646, 3.327], [4.854, 6.029, 9.443], [1.96, 3.081, 7.334], [0.767, 8.616, 11.79], [11.211, 5.33, 8.246], [3.611, 6.649, 11.417], [4.379, 12.515, 10.165], [0.914, 4.145, 2.055], [5.566, 6.091, 12.842], [7.065, 8.126, 3.339], [0.138, 7.612, 4.193], [13.074, 5.656, 6.683], [9.72, 6.742, 1.357], [6.809, 7.543, 9.242], [8.886, 8.547, 13.058], [13.138, 3.632, 5.224], [2.52, 7.213, 4.77], [11.506, 4.404, 3.525], [12.419, 1.46, 12.857], [3.084, 9.095, 11.087], [3.82, 7.24, 2.627], [9.458, 3.568, 4.853], [11.912, 7.238, 0.343], [10.965, 10.733, 10.232], [3.279, 6.588, 7.668], [5.497, 3.915, 11.621], [11.208, 2.204, 2.443], [3.29, 3.733, 4.629], [1.42, 5.159, 8.492], [3.505, 3.095, 1.293], [0.303, 1.777, 1.822], [7.434, 2.711, 2.054], [11.014, 2.907, 8.621], [10.838, 3.249, 0.224]], "Ge": [[12.649, 4.905, 0.359], [3.823, 9.319, 5.195], [6.239, 10.0, 4.662], [6.973, 11.573, 7.844], [5.711, 2.539, 0.341], [12.367, 10.981, 8.27], [11.21, 2.545, 6.25], [2.519, 8.626, 8.774], [5.088, 3.42, 6.2], [0.52, 2.696, 11.248], [0.516, 10.692, 1.696], [6.219, 12.08, 3.185], [4.192, 11.15, 1.923], [12.832, 7.535, 9.798], [12.557, 9.95, 4.636], [0.617, 11.996, 3.829], [3.642, 12.283, 7.817], [7.11, 0.243, 11.472], [7.549, 5.586, 7.822], [13.225, 13.25, 7.808], [7.779, 3.659, 10.836], [7.534, 6.976, 11.608], [4.47, 4.816, 2.783], [13.036, 10.814, 11.565], [9.527, 8.068, 3.452], [7.218, 9.481, 1.322], [0.099, 2.236, 8.876], [2.677, 0.217, 11.95], [0.363, 8.206, 1.845], [6.004, 1.348, 3.566], [9.644, 12.166, 5.788], [6.076, 10.486, 10.016], [9.555, 5.44, 6.423]], "S": [[5.372, 12.649, 6.524], [11.125, 10.291, 6.512], [2.41, 11.322, 0.59], [6.746, 2.043, 5.577], [11.749, 0.349, 5.923], [5.923, 5.511, 6.249], [7.757, 11.424, 11.354], [7.611, 9.892, 6.399], [2.89, 10.998, 3.981], [2.707, 2.406, 11.134], [0.987, 12.411, 10.522], [0.172, 4.893, 11.519], [12.204, 11.4, 0.285], [4.075, 2.724, 8.101], [8.853, 12.822, 7.848], [6.753, 4.712, 2.81], [9.108, 5.346, 11.416], [0.421, 9.072, 7.997], [5.625, 0.339, 13.176], [2.201, 7.084, 1.085], [7.658, 3.463, 8.604], [5.139, 9.625, 0.524], [5.902, 0.824, 9.697], [8.75, 1.735, 11.576], [10.753, 8.52, 9.977], [7.897, 11.597, 1.821], [1.912, 13.01, 6.63], [10.218, 7.349, 5.463], [3.844, 9.955, 7.491], [10.775, 9.947, 3.194]]}}, "structure_relaxed_by_dft": {"cubic_cell_side_angstrom": 13.352, "positions_angstrom": {"As": [[3.56, 1.675, 3.267], [4.871, 6.016, 9.54], [1.936, 3.124, 7.387], [0.738, 8.637, 11.847], [11.216, 5.338, 8.305], [3.622, 6.675, 11.517], [4.411, 12.593, 10.151], [0.771, 4.443, 2.279], [5.63, 6.146, 12.942], [7.101, 8.135, 3.332], [0.181, 7.558, 4.156], [13.105, 5.699, 6.756], [9.789, 6.752, 1.326], [6.807, 7.582, 9.293], [8.948, 8.597, 13.133], [13.162, 3.644, 5.353], [2.572, 7.283, 4.763], [11.761, 4.552, 3.527], [12.661, 1.537, 13.174], [3.083, 9.112, 11.191], [3.875, 7.319, 2.631], [9.418, 3.529, 4.931], [11.975, 7.332, 0.3], [11.091, 10.848, 10.266], [3.296, 6.615, 7.752], [5.546, 3.979, 11.732], [11.286, 2.352, 2.539], [3.262, 3.751, 4.615], [1.394, 5.2, 8.572], [3.563, 3.138, 1.236], [0.395, 1.994, 2.044], [7.486, 2.736, 2.095], [11.068, 2.921, 8.68], [10.996, 3.311, 0.229]], "Ge": [[12.768, 5.0, 0.358], [3.816, 9.427, 5.174], [6.249, 10.025, 4.648], [6.985, 11.552, 7.859], [5.767, 2.579, 0.366], [12.499, 11.047, 8.292], [11.162, 2.563, 6.302], [2.52, 8.649, 8.855], [5.05, 3.432, 6.223], [0.589, 2.67, 11.384], [0.563, 10.732, 1.718], [6.275, 12.161, 3.226], [4.252, 11.253, 1.903], [12.827, 7.568, 9.878], [12.638, 9.896, 4.68], [0.589, 11.968, 3.898], [3.648, 12.316, 7.816], [7.153, 0.283, 11.47], [7.593, 5.662, 7.814], [13.311, 13.346, 7.835], [7.816, 3.721, 10.882], [7.572, 7.033, 11.661], [4.489, 4.851, 2.771], [13.139, 10.863, 11.656], [9.587, 8.059, 3.45], [7.262, 9.516, 1.323], [0.085, 2.264, 8.979], [2.744, 0.134, 11.944], [0.411, 8.254, 1.802], [6.02, 1.384, 3.595], [9.761, 12.212, 5.835], [6.068, 10.556, 10.102], [9.584, 5.418, 6.401]], "S": [[5.399, 12.62, 6.518], [11.21, 10.294, 6.556], [2.421, 11.583, 0.657], [6.658, 1.991, 5.648], [11.83, 0.356, 5.979], [5.921, 5.513, 6.255], [7.765, 11.515, 11.395], [7.613, 9.878, 6.39], [2.926, 11.171, 4.019], [2.77, 2.321, 11.146], [1.04, 12.401, 10.574], [0.348, 4.891, 11.653], [12.324, 11.473, 0.303], [4.081, 2.812, 8.176], [8.906, 12.755, 7.924], [6.787, 4.729, 2.903], [9.156, 5.406, 11.488], [0.39, 9.062, 8.1], [5.734, 0.378, 13.223], [2.297, 7.238, 1.03], [7.729, 3.531, 8.639], [5.184, 9.716, 0.501], [5.916, 0.85, 9.706], [8.795, 1.787, 11.606], [10.774, 8.659, 10.034], [7.965, 11.61, 1.87], [1.942, 13.156, 6.656], [10.328, 7.335, 5.446], [3.803, 10.003, 7.521], [10.878, 9.927, 3.221]]}}, "run_times": ["melt and quench on a learned NEP in LAMMPS, and an anneal on PET-MAD-S 1.6, 6 runs (97 to 103 atoms): 953 to 1,072 s each on 4 vCPUs (Intel Xeon).", "r²SCAN+rVV10 relaxation in VASP, 6 runs (97 to 103 atoms): 310 to 1,764 s each on 16 vCPUs (AMD EPYC, Intel Xeon).", "r²SCAN response to a field in VASP, 4 runs (97 to 103 atoms): 1,531 to 4,398 s each on 16 vCPUs (AMD EPYC, Intel Xeon).", "r²SCAN+rVV10 force constants in VASP, 4 runs (97 to 103 atoms): 388 to 779 s each on 16 vCPUs (AMD EPYC, Intel Xeon).", "r²SCAN+rVV10 elastic constants in VASP, 6 runs (97 to 103 atoms): 650 to 1,581 s each on 16 vCPUs (AMD EPYC, Intel Xeon).", "HSE06 levels in VASP, 4 runs (97 to 103 atoms): 118 to 196 s each on 16 vCPUs (AMD EPYC, Intel Xeon).", "r²SCAN optical spectrum in VASP, 4 runs (97 to 103 atoms): 348 to 687 s each on 16 vCPUs (AMD EPYC, Intel Xeon)."]}